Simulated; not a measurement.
{"formula": "Cs4RbI5", "space_group": "Immm", "property": "refractive index and optical absorption", "method": {"name": "r²SCAN with spin–orbit coupling, by independent particles, with the shift that would give HSE06's gap without the coupling, and without excitons, local fields or phonons", "program": "dft", "known_error": "In our tests it missed 15 measured gaps of compounds of Tl, Pb or Bi by 0.4 eV on average, mostly too low, and eight refractive indices were 4% too high."}, "notes": ["Each transition is smeared by 0.1 eV, which limits how well an onset is placed.", "The onsets rest on HSE06's gap, which is too narrow in such halides, and leave out excitons, which lower a real edge and so take back part of that error. In our tests on five, that gap lay from 1.5 eV under the measured edge of absorption to 0.3 above it.", "The remaining notes are on the crystal's structure and ground state.", "The gap of a halide in r²SCAN+rVV10 is typically 25 to 35% too narrow, by our tests.", "With spin–orbit coupling a gap in r²SCAN+rVV10 is usually too narrow, so it needn't be nearer the real one than the gap without."], "structure": {"cell": {"a": 5.363, "b": 7.612, "c": 26.919}, "sites": [["Cs", "4i", 0, 0, 0.1965], ["Cs", "4i", 0, 0, 0.4], ["Rb", "2a", 0, 0, 0], ["I", "2d", 0.5, 0, 0.5], ["I", "4j", 0.5, 0, 0.0938], ["I", "4j", 0.5, 0, 0.2981]], "relaxed_in": "r²SCAN+rVV10", "starting_structure": "a calculated one from the Alexandria database"}, "values": {"refractive_index_at_long_wavelengths": 1.7, "electronic_permittivity": 2.89, "refractive_index_at_589_nm": 1.74, "birefringence_at_long_wavelengths": 0.001, "birefringence_at_589_nm": 0.001, "abbe_number": 26, "onset_of_direct_absorption_at_1_per_μm_eV": 4.68, "onset_above_band_gap_eV": 0.03, "onset_of_direct_absorption_at_10_per_μm_eV": 5.25, "direct_absorption_at_589_nm_per_μm": 0, "efficiency_of_an_ideal_solar_cell_0.5_μm_thick_by_direct_absorption_percent": 0.0}, "ground_state": {"method": "r²SCAN+rVV10", "program": "dft", "energy_above_hull_meV_per_atom": 36, "magnetic_order": "none"}, "notes_on_the_results": {"notes": ["Every transition is moved up by 0.41 eV, which without the coupling would make the least direct gap 4.95 eV, as in HSE06. The coupling narrows r²SCAN's least direct gap by 0.30 eV, to 4.23 eV, which the shift makes 4.64 eV. It narrows r²SCAN's band gap by 0.30 eV, and the same change turns the 4.95 eV in HSE06 into 4.64 eV.", "Up to 12 eV, the mean ε₂, smoothed by 0.1 eV, has peaks of 3.6 at 6.8 eV and 4.6 at 8.2 eV.", "Without the coupling, by the same functional and shift, absorption would reach 1 per μm at 4.96 eV, which is 0.01 eV above its band gap of 4.95 eV; the index at 589 nm would be 1.73; the Abbe number would be 27.1; a film's efficiency would be 0.0%."]}, "run_times": {"this_property": ["r²SCAN single point, 2 runs (10 atoms): 10 s (15 k-points) and 22 s (80 k-points) on 4 vCPUs (Intel Xeon).", "r²SCAN single point with band energies, 2 runs (10 atoms, 15 k-points): 12 s (bands at 4 k-points) and 36 s (bands at 38 k-points) on 4 vCPUs (Intel Xeon).", "HSE06 single point with band energies (10 atoms, 15 k-points, bands at 6 k-points): 34 s on 16 vCPUs (Intel Xeon).", "r²SCAN+SOC single point with band energies (10 atoms, 15 k-points, with a search for the band edges over many further k-points): 20 s on 16 vCPUs (Intel Xeon).", "r²SCAN+SOC single point with independent-particle optics (10 atoms, 25 k-points, 675-point k-mesh for the optics, 306 bands): 4.2 min on 16 vCPUs (AMD EPYC).", "r²SCAN single point with independent-particle optics (10 atoms, 25 k-points, 675-point k-mesh for the optics, 153 bands): 63 s on 16 vCPUs (Intel Xeon).", "r²SCAN single point with independent-particle optics (10 atoms, 36 k-points, 18-point k-mesh for the optics, 153 bands, k·p interpolation between the k-points): 2.0 min on 4 vCPUs (Intel Xeon).", "Together these used 1.9 vCPU-hours."]}}